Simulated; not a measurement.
{"subject": "A step of wet etching: the Ti–N bond of TiF₃–NHTi(OH)₃, attacked in water by HF, with 3 further water molecules", "context": "The cluster is a free molecule that stands for one site of the oxidised surface of a nitride of Ti, with no lattice to hold it. A metal starts with at most four neighbours here, fewer than it has in many solids, and so may react far more easily than its film. Its levels include its uptake of water, which is taken to be fast, so they aren't like for like with a nonmetal's. It can take up only the case's own few waters, which it shares with any second metal, so it may still have too few. The etchant is met in dilute HF. Clusters and etchants are crossed systematically, so this needn't be a workable etch, and one step's rate isn't a film's etch rate.", "cluster_smiles": "[OH][Ti]([OH])([OH])[NH:2][Ti:1]([F])([F])[F]", "etchant_smiles": "[FH:3]", "numbered_atoms": "1 is the centre, 2 leaves it, and 3 or an atom like it attacks. Protons on N, O, S and halogens are free to move, so the names are of the starting forms.", "total_charge": 0, "method": {"search": "A learned potential (OrbMol-v2), with a correction for the solvent that we fitted to DFT, searched at random for the complexes, intermediates and saddles, with protons passing directly or by way of the other molecules. It kept only paths on which the named etchant breaks the named bond, though a water may bind the centre too, and which leave the cluster's other bonds whole. So an attack by another of the molecules, on another bond or on a capping group may be faster. It also left out structures with a further bridge to a metal, which can be much lower. Most of that search ran on a quicker network that we taught to copy the potential, which then refined the lowest. A second search tried more of the waters on each metal, and other ways of sharing them and their protons, at the minima and saddles of the likelier paths, and a third did so again at those that then seemed to decide the barrier. DFT converged those that seemed clearly lower, and ωB97M-V chose among them. B3LYP-D4 binds each of a metal's ligands about 10 kJ/mol more weakly than ωB97M-V. That, and its liking for H₃O⁺, were then allowed for in choosing those forms, the paths and the side wells. All structures are closed shells, so no path by way of radicals, or of the solid's own electrons and holes, was searched.", "structures_and_vibrations": "B3LYP-D4 in PySCF, in a C-PCM continuum of water with SMD's radii (but at least 2 Å for metals), then converged the lowest candidates, followed each saddle downhill to both its ends by relaxations in short steps, and gave the vibrations, by differences of its forces. Its basis is def2-SVP on H to F, and def2-TZVP on heavier atoms without the main groups' f functions, with diffuse functions on N, chalcogens and halogens. Every structure, vibration and energy here is from DFT or beyond. ", "energies": "Final energies are single points by PySCF, in the def2-TZVPD basis with density fitting, in SMD's continuum of water at 25 °C, with SMD18's radii for Br and I and at least 2 Å for each metal. Elements past Kr have def2's scalar-relativistic core potentials, and there is no other relativity, no spin–orbit coupling and no counterpoise correction. The second continuum is C-PCM, with 1.2 times the van der Waals radii (1.32 Å for H, and at least 2.4 Å for metals) and no surface tensions. The values in a vacuum are on the same structures. There most ions with two or more negative charges don't bind their last electrons, which only the basis holds in. CCSD(T) is a composite estimate of its basis limit in a vacuum, with ωB97M-V's solvation energy added: Hartree–Fock in quadruple zeta, MP2's correlation extrapolated from triple and quadruple zeta (both by PySCF), and Psi4's DLPNO-CCSD(T) less its local MP2 in triple zeta, with its normal cut-offs, but for a tight one on pairs and looser ones on triples. The bases are jun-cc-pV(n+d)Z for H, B to F and Al to Cl, cc-pwCVnZ for the d block, and aug-cc-pwCVnZ less its highest diffuse shell for the heavier p block, with core potentials from Cu on. The d block's outer cores and the heavier p block's d shells are correlated, and other cores are frozen. On 14 small reactions of ours, the local approximation was 0.014 eV (0.6% of their mean size) from canonical CCSD(T) on average, and at most 0.04 eV (3%), and bound every complex a little too weakly.", "charges_and_bond_orders": "Charges, Wiberg's bond orders (both in intrinsic atomic orbitals) and frontier levels are ωB97M-V's in SMD. Atoms are numbered by their lines in that point's own structure, and angles are in degrees.", "free_energies": "A free energy adds to each method's energy the zero-point and thermal terms of a rigid rotor and harmonic oscillator, with Grimme's free-rotor entropy for soft modes, at 1 mol/L. Each state is the lowest arrangement that was found for it, with no symmetry number or entropy of conformers, so values are for one bond. Changes of conformer and of hydrogen bonds, the moves of protons away from an intermediate's centre or within the reactants' and products' complexes, and a metal's uptake of water are all taken to be fast.", "barriers_and_rates": "The barrier is the largest rise in free energy along the path, from the separate reactants, their complex, or any intermediate that is reached before that rise's top. B3LYP-D4, with estimated thermal terms, judges which minima off the path are so reached. But where such a minimum seemed deep enough to raise the barrier, and its way in lay within about 30 kJ/mol of that top, ωB97M-V at 25 °C settles it for all methods. Every method's barrier is along the path that is lowest by ωB97M-V, which needn't be its own lowest. Rates are Eyring's, with no tunnelling or recrossing. The continuum is that of pure water at 25 °C at every temperature, which is a rough stand-in for a hot or concentrated bath, and its own entropy is counted in the energy. Bringing molecules together costs a gas's entropy here, so a barrier from the separate reactants probably grows too fast with temperature, by roughly 15 kJ/mol in 100 K, and these rates give no reliable activation energy."}, "known_errors": "These calculations missed their check against measurements, in every method. On 31 measured rates of molecules in water, ωB97M-V's barriers are 13 kJ/mol (17%) off on average, which is over a hundredfold in rate. It orders 49 of 53 clearly different pairs of molecules' rates rightly, but its differences are about as far off as the measured ones are large. Against 19 etch rates of Si, Ge and their compounds, each taken as one site's barrier, it's 27 kJ/mol (30%) off, and orders only 16 of 21 clear pairs rightly, so it doesn't predict selectivities. Its 22 activation energies are 30 kJ/mol (51%) too low on average. No molecule tested an oxidation, fluoride's attack on Si, or any bond of Si or Ge but Si–O, and nothing tested HfO₂, ZrO₂, a low-k film or any III–V compound but AlN. For metals, ωB97M-V's barriers are 15 kJ/mol (29%) too low on average for eight exchanges on dissolved Al and Ga. Against nine etch rates of metals' oxides they are 44 (54%) too low, and order only 8 of 14 clear pairs rightly. In our own tests, three new searches in place of the one, with an earlier and less thorough way of following them up, moved 102 barriers by 4 kJ/mol (6%) on average, 13 of them by over 10, and by at most 26. Converging and vibrating the structures again in a triple-zeta basis on every atom moved 21 smaller cases' barriers by 1.2 kJ/mol (1.4%) on average, and by at most 4. The forces leave out the grid's response. Adding it, on a finer grid, moved 34 structures' free energies by 0.3 kJ/mol on average (0.4% of a typical barrier), and by at most 3.", "separate_reactants": {"about": "The zero of every level is the cluster alone at 1 mol/L, and the etchant together with its waters at 1 mol/L, each in the continuum. Its metal has taken up no more water there, so the other levels include any that it then binds.", "cluster": {"centre": "Ti6", "centre's_charge": 1.63, "centre's_neighbours": [{"atoms": "Ti6–N5", "group": "NH(Ti), which leaves", "length_ang": 1.831, "bond_order": 1.19, "charge": -0.93, "hydrogen_bonds_accepted": 0}, {"atoms": "Ti6–F7", "group": "F", "length_ang": 1.799, "bond_order": 0.78, "charge": -0.51, "hydrogen_bonds_accepted": 0, "angle_from_the_leaving_atom": 109}, {"atoms": "Ti6–F8", "group": "F", "length_ang": 1.783, "bond_order": 0.84, "charge": -0.48, "hydrogen_bonds_accepted": 0, "angle_from_the_leaving_atom": 107}, {"atoms": "Ti6–F9", "group": "F", "length_ang": 1.797, "bond_order": 0.79, "charge": -0.51, "hydrogen_bonds_accepted": 0, "angle_from_the_leaving_atom": 110}], "highest_filled_eV": -10.385, "lowest_empty_eV": 0.105}, "etchant_with_its_waters": {"molecules": "HF + 3 H₂O", "highest_filled_eV": -11.694}}, "mechanism": "binding first: the metal takes a new group, beside its waters or in place of one, and the bond breaks afterwards", "lowest_path_found": [{"point": "the reactants' complex", "molecules": "Ti₂H₁₀NO₆F₃ + HF", "free_energy_at_25_C_kJ_per_mol": {"ωB97M-V": -81.1, "PBE0-D3(BJ)": -57.2, "r²SCAN-D4": -73.8, "LC-ωPBE-D3(BJ)": -80.6, "ωB97M-V in C-PCM": -78.3}, "energy_without_thermal_terms_by_ωB97M-V_kJ_per_mol": -161.4, "centre": "Ti6", "centre's_charge": 1.57, "centre's_neighbours": [{"atoms": "Ti6–N5", "group": "NH₂(Ti), which leaves", "length_ang": 2.141, "bond_order": 0.49, "charge": -0.94, "hydrogen_bonds_accepted": 0}, {"atoms": "Ti6–F7", "group": "F", "length_ang": 1.848, "bond_order": 0.7, "charge": -0.55, "hydrogen_bonds_accepted": 0, "angle_from_the_leaving_atom": 161}, {"atoms": "Ti6–F8", "group": "F", "length_ang": 1.838, "bond_order": 0.73, "charge": -0.54, "hydrogen_bonds_accepted": 0, "angle_from_the_leaving_atom": 87}, {"atoms": "Ti6–F9", "group": "F", "length_ang": 1.901, "bond_order": 0.57, "charge": -0.57, "hydrogen_bonds_accepted": 1, "angle_from_the_leaving_atom": 84}, {"atoms": "Ti6–O12", "group": "OH", "length_ang": 1.816, "bond_order": 1.02, "charge": -0.74, "hydrogen_bonds_accepted": 0, "angle_from_the_leaving_atom": 93}, {"atoms": "Ti6–O13", "group": "OH₂", "length_ang": 2.256, "bond_order": 0.24, "charge": -0.72, "hydrogen_bonds_accepted": 0, "angle_from_the_leaving_atom": 81}]}, {"point": "saddle 1", "what": "Between the two ends of its descents, Ti6–F10 forms and H18 moves from F10 to O1.", "unstable_mode_per_cm": "64i", "that_mode_mostly_changes": ["Ti6–F10"], "free_energy_at_25_C_kJ_per_mol": {"ωB97M-V": -57.3, "PBE0-D3(BJ)": -34.5, "r²SCAN-D4": -51.9, "LC-ωPBE-D3(BJ)": -54.3, "ωB97M-V in C-PCM": -62.4}, "energy_without_thermal_terms_by_ωB97M-V_kJ_per_mol": -129.1, "centre": "Ti6", "centre's_charge": 1.61, "centre's_neighbours": [{"atoms": "Ti6–N5", "group": "NH₂(Ti), which leaves", "length_ang": 2.125, "bond_order": 0.49, "charge": -0.93, "hydrogen_bonds_accepted": 0}, {"atoms": "Ti6–F7", "group": "F", "length_ang": 1.871, "bond_order": 0.63, "charge": -0.55, "hydrogen_bonds_accepted": 1, "angle_from_the_leaving_atom": 83}, {"atoms": "Ti6–F8", "group": "F", "length_ang": 1.844, "bond_order": 0.71, "charge": -0.55, "hydrogen_bonds_accepted": 0, "angle_from_the_leaving_atom": 157}, {"atoms": "Ti6–F9", "group": "F", "length_ang": 1.822, "bond_order": 0.75, "charge": -0.53, "hydrogen_bonds_accepted": 0, "angle_from_the_leaving_atom": 84}, {"atoms": "Ti6–F10", "group": "FH", "length_ang": 3.064, "bond_order": 0.04, "charge": -0.57, "hydrogen_bonds_accepted": 0, "angle_from_the_leaving_atom": 88}, {"atoms": "Ti6–O12", "group": "OH", "length_ang": 1.785, "bond_order": 1.11, "charge": -0.72, "hydrogen_bonds_accepted": 0, "angle_from_the_leaving_atom": 99}], "other_changing_bonds": [{"atoms": "O1–H18", "length_ang": 1.424, "bond_order": 0.24}, {"atoms": "F10–H18", "length_ang": 1.003, "bond_order": 0.56}]}, {"point": "intermediate 1", "what": "an intermediate with the bond whole, and a new group other than water on the metal", "molecules": "Ti₂H₉NO₅F₄ + H₂O", "free_energy_at_25_C_kJ_per_mol": {"ωB97M-V": -113.6, "PBE0-D3(BJ)": -93.5, "r²SCAN-D4": -113.6, "LC-ωPBE-D3(BJ)": -107.6, "ωB97M-V in C-PCM": -120.5}, "energy_without_thermal_terms_by_ωB97M-V_kJ_per_mol": -200.9, "centre": "Ti6", "centre's_charge": 1.64, "centre's_neighbours": [{"atoms": "Ti6–N5", "group": "NH₂(Ti), which leaves", "length_ang": 2.195, "bond_order": 0.41, "charge": -0.94, "hydrogen_bonds_accepted": 0}, {"atoms": "Ti6–F7", "group": "F", "length_ang": 1.832, "bond_order": 0.75, "charge": -0.52, "hydrogen_bonds_accepted": 0, "angle_from_the_leaving_atom": 175}, {"atoms": "Ti6–F8", "group": "F", "length_ang": 1.812, "bond_order": 0.8, "charge": -0.5, "hydrogen_bonds_accepted": 0, "angle_from_the_leaving_atom": 89}, {"atoms": "Ti6–F9", "group": "F", "length_ang": 1.871, "bond_order": 0.64, "charge": -0.55, "hydrogen_bonds_accepted": 1, "angle_from_the_leaving_atom": 85}, {"atoms": "Ti6–F10", "group": "F", "length_ang": 1.83, "bond_order": 0.74, "charge": -0.53, "hydrogen_bonds_accepted": 0, "angle_from_the_leaving_atom": 86}, {"atoms": "Ti6–O12", "group": "OH₂", "length_ang": 2.134, "bond_order": 0.35, "charge": -0.72, "hydrogen_bonds_accepted": 0, "angle_from_the_leaving_atom": 87}]}, {"point": "saddle 2", "what": "Between the two ends of its descents, Ti6–N5 breaks.", "unstable_mode_per_cm": "84i", "that_mode_mostly_changes": ["N5–Ti6"], "free_energy_at_25_C_kJ_per_mol": {"ωB97M-V": -78.7, "PBE0-D3(BJ)": -55.2, "r²SCAN-D4": -79.7, "LC-ωPBE-D3(BJ)": -69.4, "ωB97M-V in C-PCM": -88.7}, "energy_without_thermal_terms_by_ωB97M-V_kJ_per_mol": -154.7, "centre": "Ti6", "centre's_charge": 1.66, "centre's_neighbours": [{"atoms": "Ti6–N5", "group": "NH₂(Ti), which leaves", "length_ang": 3.101, "bond_order": 0.06, "charge": -0.86, "hydrogen_bonds_accepted": 0}, {"atoms": "Ti6–F7", "group": "F", "length_ang": 1.837, "bond_order": 0.72, "charge": -0.55, "hydrogen_bonds_accepted": 0, "angle_from_the_leaving_atom": 82}, {"atoms": "Ti6–F8", "group": "F", "length_ang": 1.841, "bond_order": 0.69, "charge": -0.55, "hydrogen_bonds_accepted": 0, "angle_from_the_leaving_atom": 68}, {"atoms": "Ti6–F9", "group": "F", "length_ang": 1.791, "bond_order": 0.84, "charge": -0.48, "hydrogen_bonds_accepted": 0, "angle_from_the_leaving_atom": 175}, {"atoms": "Ti6–F10", "group": "F", "length_ang": 1.885, "bond_order": 0.59, "charge": -0.56, "hydrogen_bonds_accepted": 1, "angle_from_the_leaving_atom": 85}, {"atoms": "Ti6–O12", "group": "OH", "length_ang": 1.882, "bond_order": 0.78, "charge": -0.8, "hydrogen_bonds_accepted": 1, "angle_from_the_leaving_atom": 77}]}, {"point": "the products' complex", "molecules": "TiH₃O₂F₄⁻ + TiH₈NO₄⁺", "free_energy_at_25_C_kJ_per_mol": {"ωB97M-V": -163.8, "PBE0-D3(BJ)": -143.6, "r²SCAN-D4": -167.6, "LC-ωPBE-D3(BJ)": -157.5, "ωB97M-V in C-PCM": -169.9}, "energy_without_thermal_terms_by_ωB97M-V_kJ_per_mol": -244.3, "centre": "Ti6", "centre's_charge": 1.63, "centre's_neighbours": [{"atoms": "Ti6–N5", "group": "NH₃(Ti), which leaves", "length_ang": 5.736, "bond_order": 0, "charge": -0.77, "hydrogen_bonds_accepted": 0}, {"atoms": "Ti6–O3", "group": "OH₂", "length_ang": 2.315, "bond_order": 0.22, "charge": -0.73, "hydrogen_bonds_accepted": 0}, {"atoms": "Ti6–F7", "group": "F", "length_ang": 1.843, "bond_order": 0.71, "charge": -0.55, "hydrogen_bonds_accepted": 0}, {"atoms": "Ti6–F8", "group": "F", "length_ang": 1.894, "bond_order": 0.58, "charge": -0.56, "hydrogen_bonds_accepted": 1}, {"atoms": "Ti6–F9", "group": "F", "length_ang": 1.84, "bond_order": 0.72, "charge": -0.55, "hydrogen_bonds_accepted": 0}, {"atoms": "Ti6–F10", "group": "F", "length_ang": 1.892, "bond_order": 0.58, "charge": -0.56, "hydrogen_bonds_accepted": 1}, {"atoms": "Ti6–O11", "group": "OH", "length_ang": 1.841, "bond_order": 0.92, "charge": -0.74, "hydrogen_bonds_accepted": 1}]}], "barrier": {"at_25_C_kJ_per_mol": {"ωB97M-V": 34.8, "PBE0-D3(BJ)": 38.3, "r²SCAN-D4": 33.9, "LC-ωPBE-D3(BJ)": 38.2, "ωB97M-V in C-PCM": 31.8}, "range_over_the_methods_kJ_per_mol": 6.5, "that_range_as_percent_of_ωB97M-V's_barrier": 19, "by_ωB97M-V_it_runs": "from intermediate 1 to saddle 2", "its_parts_by_ωB97M-V_kJ_per_mol": {"energy_in_a_vacuum": 49.0, "the_continuum": -2.9, "zero_point_energy": -9.0, "thermal_enthalpy": 1.8, "minus_T_times_entropy": -4.2}, "the_same_rise_by_the_structures'_B3LYP-D4_kJ_per_mol": 38.5}, "rates": [{"celsius": 25, "barrier_by_ωB97M-V_kJ_per_mol": 34.8, "log10_of_the_rate_per_second_with_1_mol_per_L_of_etchant": {"ωB97M-V": 6.7, "PBE0-D3(BJ)": 6.1, "r²SCAN-D4": 6.9, "LC-ωPBE-D3(BJ)": 6.1, "ωB97M-V in C-PCM": 7.2}}, {"celsius": 80, "barrier_by_ωB97M-V_kJ_per_mol": 34.2, "log10_of_the_rate_per_second_with_1_mol_per_L_of_etchant": {"ωB97M-V": 7.8, "PBE0-D3(BJ)": 7.3, "r²SCAN-D4": 7.9, "LC-ωPBE-D3(BJ)": 7.3, "ωB97M-V in C-PCM": 8.3}}], "net_reaction": {"about": "That bond's reaction with the neutral reagent, between separate molecules in the continuum with no explicit water, each at 1 mol/L but for water, which is pure. The form of [NH2][Ti]([OH])([OH])[OH] that is used has NH₃(Ti) and O(Ti) in place of the named form's NH₂(Ti) and OH(Ti), since none was found that is clearly lower by ωB97M-V. Against eight measured equilibria, ωB97M-V's net reactions are 28 kJ/mol (109%) too favourable for the four in which HF replaces a borate's OH, and 6 (47%) off on average for the rest. Against the NBS tables (Wagman et al., J. Phys. Chem. Ref. Data 11, Suppl. 2, 1982), ωB97M-V in SMD hydrates a lone HF 14 kJ/mol (43%) too weakly, and a water 4 kJ/mol (16%) too strongly, which by itself makes the side with HF too high.", "smiles": "F + [OH][Ti]([OH])([OH])[NH][Ti]([F])([F])[F] >> [F][Ti]([F])([F])[F] + [NH2][Ti]([OH])([OH])[OH]", "free_energy_at_25_C_kJ_per_mol": {"ωB97M-V": -110.4, "PBE0-D3(BJ)": -105.6, "r²SCAN-D4": -114.2, "LC-ωPBE-D3(BJ)": -122.1, "CCSD(T)": -123.9, "ωB97M-V in C-PCM": -97.8}, "energy_without_thermal_terms_by_ωB97M-V_kJ_per_mol": -115.9}, "other_saddles_or_held_points": {"about": "These are the structures' own B3LYP-D4 energies, with no thermal terms, above the reactants' complex. None is on the paths above.", "list": [{"between": ["the reactants' complex", "an intermediate with the bond whole, and a new group other than water on the metal"], "is_a_saddle": true, "energy_kJ_per_mol": 15.1, "changing_bonds_ang": ["Ti–F 3.18"]}, {"between": ["intermediate 1", "an intermediate with the bond whole, and a new group other than water on the metal"], "is_a_saddle": true, "energy_kJ_per_mol": 25.4, "changing_bonds_ang": ["Ti–F 2.09", "F–H 1.24", "O–H 1.13"]}]}, "starts_in_the_search": 11964, "series": ["MF₃–NHM(OH)₃, in which what changes is the element M", "TiF₃–NHTi(OH)₃ with each etchant"], "structures_ang": {"the separate cluster": ["O 1.123 1.257 -0.758", "Ti 0.406 -0.355 -1.121", "O -0.758 -0.428 -2.504", "O 1.654 -1.646 -1.383", "N -0.569 -0.708 0.527", "Ti -0.622 0.448 1.946", "F 1.032 0.622 2.633", "F -1.730 -0.245 3.158", "F -1.200 2.061 1.407", "H 0.754 2.136 -0.943", "H -1.556 0.119 -2.603", "H 2.529 -1.652 -0.960", "H -1.063 -1.608 0.599"], "the reactants' complex": ["O 1.205 -2.249 1.893", "Ti 0.212 -1.148 1.205", "O -1.039 -2.165 0.159", "O -1.339 -0.856 2.648", "N 1.196 -0.384 -0.477", "Ti 0.080 1.239 -1.315", "F -0.346 2.762 -2.272", "F -0.467 0.077 -2.630", "F 0.976 2.271 0.005", "F -3.021 -1.146 -0.664", "O 0.986 0.665 2.064", "O -1.341 0.948 -0.223", "O 1.980 1.467 -2.510", "H -2.114 -0.351 2.344", "H -2.168 -1.656 -0.315", "H 1.877 1.984 -3.325", "H 1.283 -1.135 -1.169", "H -1.040 -3.134 0.178", "H 0.625 0.992 2.903", "H 1.013 1.430 1.436", "H 2.154 -0.103 -0.248", "H -2.068 0.325 -0.449", "H -1.115 -0.504 3.526", "H 2.473 0.671 -2.765"], "saddle 1": ["O 1.553 1.157 -0.812", "Ti 1.015 -0.410 -0.580", "O 1.461 -1.112 -2.580", "O 2.417 -1.278 0.255", "N -0.225 -0.141 1.102", "Ti -1.335 1.591 1.638", "F -2.369 1.113 0.154", "F -1.956 3.319 1.484", "F 0.251 2.178 2.317", "F 0.048 3.054 -0.673", "O 0.146 -2.747 -0.640", "O -2.259 0.928 3.015", "O -0.951 -0.276 -1.596", "H 2.325 -0.849 -2.940", "H 1.400 -2.076 -2.692", "H -1.599 0.270 -1.092", "H -0.892 -0.922 1.090", "H 0.697 2.294 -0.759", "H -0.823 -2.790 -0.668", "H 0.400 -3.262 0.142", "H 0.383 -0.323 1.908", "H -2.003 0.995 3.951", "H 3.235 -0.803 0.470", "H -0.920 0.089 -2.494"], "intermediate 1": ["O -0.508 0.275 2.042", "Ti 0.235 1.428 0.781", "O 0.398 3.226 0.990", "O 1.946 0.889 0.925", "N 0.070 0.712 -1.137", "Ti -0.826 -1.241 -1.587", "F -1.580 -2.896 -1.809", "F -1.292 -0.600 -3.217", "F -2.333 -0.568 -0.706", "F 0.857 -1.778 -2.063", "O -1.933 1.846 0.410", "O -0.212 -1.842 0.365", "O 2.470 -1.818 0.767", "H -1.396 0.458 2.388", "H -0.332 3.827 1.209", "H 2.242 -0.054 0.884", "H 0.998 0.689 -1.569", "H 0.769 -1.953 0.474", "H -2.136 2.572 -0.201", "H -2.345 1.041 0.025", "H -0.480 1.380 -1.687", "H -0.472 -1.229 1.099", "H 3.049 -2.118 0.048", "H 2.813 -2.245 1.568"], "saddle 2": ["O -0.019 0.711 2.730", "Ti 0.179 -0.441 1.325", "O 1.161 1.143 0.272", "O -0.082 -2.081 2.126", "N -1.489 -0.185 0.467", "Ti -1.415 0.785 -2.478", "F -2.955 1.640 -1.957", "F -2.271 -0.834 -2.299", "F -1.476 1.230 -4.212", "F 0.210 -0.165 -2.581", "O 2.409 -0.704 1.884", "O -0.420 2.099 -1.570", "O 0.937 -1.498 -0.420", "H 0.202 1.654 2.680", "H 0.609 1.540 -0.470", "H 0.647 -2.565 2.544", "H -1.924 -0.899 -0.119", "H -0.932 2.822 -1.172", "H 2.821 -1.503 1.516", "H 2.564 -0.752 2.841", "H -2.178 0.510 0.756", "H 2.047 0.970 -0.081", "H 0.737 -1.060 -1.283", "H 0.640 -2.418 -0.499"], "the products' complex": ["O 0.877 0.767 1.765", "Ti 0.789 -1.018 1.585", "O -0.953 0.554 -3.955", "O -0.405 -1.775 0.469", "N -0.638 -1.174 3.221", "Ti -0.670 1.492 -1.858", "F 0.054 2.828 -2.901", "F 1.005 0.606 -1.869", "F -2.359 2.193 -2.061", "F -1.438 -0.176 -1.404", "O -0.400 2.173 -0.169", "O 2.138 -0.958 -0.098", "O 2.022 -1.955 2.549", "H 0.421 1.333 1.082", "H -1.170 1.181 -4.664", "H -0.833 -1.236 -0.241", "H 1.774 -0.389 -0.825", "H -0.263 -0.799 4.097", "H -1.636 -0.136 -3.999", "H -1.501 -0.661 3.019", "H 3.020 -0.606 0.105", "H -1.009 2.826 0.215", "H 2.080 -2.925 2.535", "H -0.905 -2.146 3.402"]}, "run_times": ["search by a learned potential (OrbMol-v2) plus a model of solvation (24 atoms): 639 s on 32 vCPUs (AMD EPYC).", "convergence of saddles, with the descents to their ends, by B3LYP-D4 in C-PCM water, in PySCF, 7 runs (24 atoms): 563 to 1,882 s each on 8 vCPUs (AMD EPYC).", "relaxation of the lowest candidates by B3LYP-D4 in C-PCM water, in PySCF, 6 runs (13 to 24 atoms): 367 to 692 s each on 8 vCPUs (AMD EPYC, Intel Xeon).", "search by a learned potential (OrbMol-v2) plus a model of solvation, 7 runs (10 to 24 atoms): 38 to 1,736 s each on 16 vCPUs (AMD EPYC, Intel Xeon).", "vibrations by B3LYP-D4 in C-PCM water, in PySCF, 8 runs (13 to 24 atoms): 212 to 1,536 s each on 16 vCPUs (AMD EPYC, Intel Xeon).", "def2-TZVPD single points in PySCF, in four functionals in SMD water, and in ωB97M-V also in C-PCM and a vacuum, 11 runs (24 atoms): 747 to 1,029 s each on 8 vCPUs (AMD EPYC, Intel Xeon).", "relaxation of the lowest candidates by B3LYP-D4 in C-PCM water, in PySCF, 8 runs (2 to 11 atoms): 12 to 117 s each on 4 vCPUs (AMD EPYC, Intel Xeon).", "vibrations by B3LYP-D4 in C-PCM water, in PySCF, 5 runs (2 to 11 atoms): 7 to 167 s each on 4 vCPUs (AMD EPYC, Intel Xeon).", "def2-TZVPD single points in PySCF, in four functionals in SMD water, and in ωB97M-V also in C-PCM and a vacuum, 6 runs (2 to 13 atoms): 11 to 546 s each on 4 vCPUs (AMD EPYC, Intel Xeon).", "search by a learned potential (OrbMol-v2) plus a model of solvation, 3 runs (2 to 10 atoms): 11 to 238 s each on 4 vCPUs (AMD EPYC)."]}